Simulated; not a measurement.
{"formula": "La3Rh3Sn", "space_group": "Cmcm", "property": "Bader charges", "method": {"name": "r²SCAN, with Bader's analysis of the density", "program": "our DFT code", "known_error": "In our tests on over 100 crystals, our DFT code's and VASP's mean charges of an element differed by 0.01 e in the median, and by about 0.3 e at most, in perchlorates, where our DFT code's match a calculation with all the electrons."}, "notes": ["Sites are numbered by element in the order of the structure's list, and are given only where an element's atoms differ by 0.05 e or more.", "A Bader charge is not an oxidation state: in a salt it's usually smaller, and in an alloy it also counts how the atoms share the space.", "Our own script averages the atoms' charges, and gives any maximum of the density on a bond between two like atoms of a non-metal or metalloid to those atoms.", "Electrons between the atoms, as in an electride, count as an atom's unless the density has a maximum there.", "The values leave out spin–orbit coupling."], "values": {"mean_charges_e": {"La": 1.31, "Rh": -1.19, "Sn": -0.38}, "charges_of_unlike_sites_e": {"Rh1": -1.3, "Rh2": -1.13}, "mean_basin_volumes_Å3": {"La": 22.5, "Rh": 24.1, "Sn": 25.1}}, "structure": {"cell": {"a": 4.567, "b": 10.435, "c": 13.839}, "sites": [["La", "4c", 0, 0.0127, 0.25], ["La", "8f", 0, 0.2973, 0.1032], ["Rh", "4c", 0, 0.7468, 0.25], ["Rh", "8f", 0, 0.4132, 0.5899], ["Sn", "4a", 0, 0, 0]], "relaxed_in": "r²SCAN", "starting_structure": "a calculated one from the Alexandria database"}, "ground_state": {"method": "r²SCAN", "program": "our DFT code", "energy_above_hull_meV_per_atom": 69, "magnetic_order": "none"}, "run_times": {"this_property": ["Our DFT code, r²SCAN single point with Bader charges (14 atoms, 288 k-points): 20 s on 16 vCPUs (AMD EPYC)."]}}